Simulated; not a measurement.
{"formula": "TmTe", "space_group": "Fm-3m", "property": "the electronic and static permittivities, Born charges and optical vibrations at Γ", "method": {"name": "the dielectric response, starting from the crystal as relaxed in PBEsol+U (U = 5 eV on Tm)", "program": "our DFT code", "run_in": "PBEsol+U", "as_run": ["Our DFT code calculated the response to a field and the vibrations at Γ by perturbation theory in PBEsol+U, for the relaxed crystal, in its magnetic order. The k-mesh may be coarse for the vibrations. It wasn't refined further, since a small error in their forces would change the static permittivity by under 4%."], "by_quantity": ["birefringence: PBEsol+U, of the electrons alone, at long wavelengths; in size", "refractive index: PBEsol+U, of the electrons alone, at long wavelengths"], "in_general": "Perturbation theory gives the electronic permittivity and, except in most magnets, the Born charges. Where it can't take the ground state's functional, another stands in. Harmonic vibrations give the ions' part. Against measurements, r²SCAN's electronic permittivity was typically 5% off (HSE06's 2%), at worst 31% high or 66% low, and the top frequency 3%. Across 120 crystals, r²SCAN's static permittivity was typically 4% off below 20, and 21% above. Our DFT code gives the electrons' response and force constants. A repeat uses VASP. Our own scripts take slopes where runs give only forces or Berry phases, impose symmetry and sum rules, find the modes, and apply Gonze and Lee's formulas.", "caveats": ["In our tests r²SCAN's ε∞ was 7% above measurement in GaAs, but 29% in Cu₂O, whose band edge has d states.", "Its ground states have the 4f electrons of Tm in the valence, without multiplets, so a moment is a spin moment alone. The real Tm²⁺ ion also has a larger orbital moment."]}, "caution": "Some of these results are doubtful; see the notes after them.", "values": {"electronic_permittivity": 9.4, "static_permittivity": 15.1, "refractive_index": 3.066, "birefringence": 0, "lowest_optical_vibration_at_Γ_in_cm⁻¹": 111, "highest_vibration_at_Γ_without_the_longitudinal_shift_in_cm⁻¹": 111, "highest_vibration_at_Γ_with_the_longitudinal_shift_in_cm⁻¹": 141}, "structure": {"cell": {"a": 6.272}, "sites": [["Tm", "4a", 0, 0, 0], ["Te", "4b", 0.5, 0.5, 0.5]], "relaxed_in": "PBEsol+U (U = 5 eV on Tm)", "starting_structure": "a measured one from the Crystallography Open Database"}, "notes_on_the_results": {"notes": ["Our DFT code calculated the response to a field and the vibrations at Γ by perturbation theory in PBEsol+U, for the relaxed crystal, in its magnetic order. The k-mesh may be coarse for the vibrations. It wasn't refined further, since a small error in their forces would change the static permittivity by under 4%.", "Electronic permittivity ε∞, with the ions held: 9.40. Well below the gap and above the vibrations, the mean gives a refractive index of 3.066. In PBEsol+U, whose gaps are usually too narrow, the least direct gap is only 0.78 eV, so the index and the figures that follow from it may be too large. In our tests r²SCAN's ε∞ was 7% above measurement in GaAs, but 29% in Cu₂O, whose band edge has d states.", "Born charges in e, as means over directions: Tm +2.53, Te −2.53.", "Static permittivity, with the ions free and the cell held: 15.1. The ions' part comes from the vibration at 111 cm⁻¹, whose kinetic energy is 57% Te and 43% Tm.", "Optical vibrations at Γ, without the longitudinal shift, in cm⁻¹: 111* (×3). Those marked * are infrared-active. With the field that a long polar wave brings, the highest frequency in any direction is 141 cm⁻¹."], "on_the_method": {"caveats": ["In PBEsol+U, whose gaps are usually too narrow, the least direct gap is only 0.78 eV, so the index and the figures that follow from it may be too large."]}}, "run_times": {"this_calculation": ["Our DFT code, PBEsol+U DFPT Γ-point phonons, permittivity and Born charges with their ground state (2 atoms, 9×9×9 k-mesh, 10×10×10 k-mesh for the field's response in a reduced basis, spin-polarised): 68 s on 4 vCPUs (AMD EPYC)."]}}